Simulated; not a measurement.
{"material": "amorphous LaAlO₃", "defect": "Fe in place of Al", "method": "These results are calculated by density functional theory, in the hybrid HSE06 unless a key names another functional. The film is modelled by 6 periodic cells, with no surface, which were chosen from 8 for a low energy and a wide gap. First the learned potential PET-MAD-S 1.6 quenched them from the melt at about 60 K/ps, with springs to keep hot anions from pairing. r²SCAN then aged each by keeping whichever of over 100 local disturbances lowered it, and r²SCAN+rVV10 relaxed it to zero stress. Plain r²SCAN then relaxed its atoms once more. Each site is a random Al atom of a cell. The film only relaxes about the defect, and isn't melted or annealed with it, so an impurity that was there during growth may be bonded otherwise. Our plane-wave PAW DFT code relaxed each charge at fixed volume and spin, first in r²SCAN (500 eV) from distorted starts and from the neighbouring charges' structures, and then in HSE06 (450 eV) from the best of those, at the k-point (¼, ¼, ¼), with Γ too for the band edges. Spin–orbit coupling and zero-point motion are left out. Charged cells have Kumagai and Oba's correction, and vertical levels that of Gake et al., both in our own code, with the film's dielectric constants from perturbation theory in r²SCAN, at Γ in one to three of its cells.", "known_error": "In our tests, mostly on vacancies, H and main-group guests in oxides and nitrides, a site's thermodynamic level in HSE06 moved by 0.05 eV in VASP at the same structures (root mean square), by 0.2 in a cell four times as large, and by 0.2 with 60% more starts, which moved a mean of six sites by 0.1. Most hardly moved, and a few by 1 eV or more. Those starts moved HSE06's vertical levels by 0.4 eV, and formation energies in both HSE06 and r²SCAN by 0.2, apart from two sites in Si₃N₄. Where we compared them, HSE06's gaps of such cells lay from about 1.5 eV under measured ones (SiO₂ and AlN) to about 1 over (Nb₂O₅), so whether a level near an edge is in a real film's gap isn't settled.", "check_against_measurements": "In HSE06, eleven vertical levels in amorphous oxides were 0.9 eV from measured absorption, photoemission and detrapping energies (root mean square), which misses our bar of 0.6, though an absorption also has the attraction that these leave out. The error in a change was 1.2 eV, against 2.1 for predicting none. HSE06's thermodynamic levels in two silicate glasses failed against redox potentials in melts: under 80% of pairs were in order, and changes were worse than predicting none. A melt compensates each charge and these cells don't, and the errors follow the defect's charge, by about 1 eV for each unit.", "definitions": "A level is the Fermi level at which two relaxed charges are equal in energy, whatever barrier lies between them. A vertical level keeps the atoms of its first charge, and has no attraction between electron and hole. Each method's edges are its own highest filled and lowest empty levels of the same cell with nothing added. They can be tail states, and they and the film's own traps can lie on the miscoordinated atoms that a fast quench leaves. U is the level at which a charge gains an electron less that at which it loses one. It is given only at sites where every carrier is on or beside the defect, and the spin on the Fe changes in both steps with no bond between anions made or broken, so its mean needn't be the difference of the mean levels. A carrier counts as spread if under about half of it lies in a sphere of 15 atoms' volume. So small a cell can't hold a shallow, hydrogen-like state. A state with no unpaired electron is spin-restricted. Each method has its own state of each charge, which is the lowest that it found, except that one with a spread carrier has to be 0.7 eV lower to count, and one with a carrier trapped elsewhere 0.5 eV. Charges that weren't tried can be lower, as the film itself can trap further carriers. A bond is any contact within 0.45 Å of the covalent radii's sum that no third atom bridges at over 80°. Formation energies have the Fermi level at the method's own valence edge, and exchange atoms with bcc Fe and fcc Al. They leave out what the glass itself gained, where undoing the defect shows a gain. If the Fe held all the change, its formal valence would be the charge plus 3. An atom's spin or share is that in its Voronoi cell.", "charges_tried": ["+1", "0", "−1", "−2"], "site": "6 of 6", "place_angstrom": [2.9, 1.43, 7.67], "bonds_of_the_Al_that_was_there_in_r2scan": "O at 1.71, O at 1.74, O at 1.78, O at 1.79 Å", "the_host_cells_atoms_by_number_of_bonds_in_r2scan": {"Al": {"4": 16, "5": 5}, "La": {"6": 9, "7": 7, "8": 5}, "O": {"3": 21, "4": 41, "5": 1}}, "structure_before_relaxing_made_from_the_r2scan_host": {"lattice_angstrom": [[11.279, -0.109, -0.594], [-0.114, 11.239, 0.121], [-0.589, 0.108, 11.997]], "positions_angstrom": {"Al1": [9.94, 8.57, 10.46], "Al2": [1.31, 3.86, 5.98], "Al3": [10.45, 3.43, 3.3], "Al4": [5.85, 9.24, 1.19], "Al5": [0.14, 8.69, 5.21], "Al6": [9.59, 3.07, 6.33], "Al7": [3.1, 6.09, 8.29], "Al8": [7.46, 5.96, 12.18], "Al9": [9.51, 1.26, 1.74], "Al10": [6.97, 2.63, 9.95], "Al11": [7.73, 1.95, 4.01], "Al12": [1.02, 6.56, 10.64], "Al13": [4.09, 8.03, -1.28], "Al14": [3.2, 5.83, 5.51], "Al15": [5.57, 4.39, 4.13], "Al16": [6.9, 6.48, 2.33], "Al17": [8.65, 10.23, 0.07], "Al18": [3.39, 0.26, 1.31], "Al19": [0.38, 6.06, 7.49], "Al20": [5.07, 5.32, 10.15], "La21": [3.29, 6.24, 1.86], "La22": [3.0, 9.24, 7.44], "La23": [2.47, 3.36, 10.62], "La24": [6.49, 8.39, 9.4], "La25": [5.67, 3.47, 7.23], "La26": [9.36, 8.52, 7.25], "La27": [5.06, 0.09, 10.19], "La28": [9.08, 5.77, 5.07], "La29": [-0.38, 6.76, 2.0], "La30": [3.41, 9.26, 3.7], "La31": [6.19, -0.03, 6.46], "La32": [8.96, 0.56, 8.91], "La33": [5.91, 2.95, 1.12], "La34": [8.55, 9.72, 3.63], "La35": [10.47, 3.39, 11.4], "La36": [0.28, 0.66, 5.88], "La37": [0.44, 10.24, 2.09], "La38": [1.14, 11.13, 10.22], "La39": [2.35, 2.95, 2.93], "La40": [5.87, 7.34, 5.69], "La41": [8.49, 5.42, 9.06], "O42": [10.05, 6.24, 7.57], "O43": [7.8, 10.11, 7.71], "O44": [4.28, 4.52, 11.52], "O45": [10.02, 9.05, 0.05], "O46": [1.57, 4.68, 1.62], "O47": [5.45, 8.87, -0.49], "O48": [0.56, 2.77, 4.67], "O49": [4.42, 1.54, 6.82], "O50": [6.34, 4.17, 9.41], "O51": [10.55, 2.68, 1.72], "O52": [10.29, 0.15, 2.89], "O53": [5.69, 7.78, 2.22], "O54": [6.78, 5.72, 3.92], "O55": [6.08, 1.93, 11.24], "O56": [4.24, 6.98, 9.54], "O57": [7.68, 0.33, 4.65], "O58": [6.68, 1.51, 8.58], "O59": [2.32, 4.55, 4.65], "O60": [10.34, 9.75, 5.46], "O61": [2.46, 0.36, 2.83], "O62": [4.8, 9.48, 5.58], "O63": [2.11, 10.65, 0.44], "O64": [2.74, 9.44, 9.84], "O65": [7.03, 6.85, 7.61], "O66": [8.15, 7.94, 5.11], "O67": [3.2, 1.43, 9.42], "O68": [1.76, 11.21, 7.68], "O69": [3.74, 1.91, 0.81], "O70": [6.9, 5.05, 1.28], "O71": [7.93, 1.84, 2.27], "O72": [5.0, 10.03, 8.38], "O73": [-0.17, 7.5, 11.46], "O74": [1.76, 8.05, 2.31], "O75": [3.71, 7.02, 6.89], "O76": [9.73, 0.44, 0.22], "O77": [6.35, 2.88, 4.53], "O78": [10.95, 4.28, 6.1], "O79": [9.6, 5.23, -0.3], "O80": [10.29, 5.15, 3.21], "O81": [9.19, 2.9, 4.52], "O82": [7.48, 9.91, 1.35], "O83": [4.47, 4.18, 2.79], "O84": [6.51, 6.32, 10.75], "O85": [10.36, 9.87, 9.31], "O86": [1.48, 6.78, 8.87], "O87": [7.29, 10.44, 10.52], "O88": [0.49, 1.96, 10.84], "O89": [10.61, 8.47, 3.05], "O90": [1.66, 9.57, 5.23], "O91": [8.7, 2.83, 9.94], "O92": [10.01, 1.5, 6.92], "O93": [2.48, 7.03, 11.57], "O94": [4.65, 10.42, 1.75], "O95": [8.7, 7.77, 9.56], "O96": [3.88, 4.6, 8.82], "O97": [0.07, 7.25, 6.17], "O98": [4.83, 4.97, 5.63], "O99": [0.63, 4.86, 10.64], "O100": [8.22, 4.0, 6.88], "O101": [8.39, 7.03, 1.53], "O102": [3.68, 6.97, 4.21], "O103": [1.99, 5.31, 6.94], "O104": [1.78, 2.51, 6.96], "Fe105": [2.9, 1.43, 7.67]}}, "gap_in_hse06_ev": 5.2, "gap_in_r2scan_ev": 4.15, "levels": [{"charges": "+1/0", "above_valence_edge_in_hse06_ev": 1.02, "below_conduction_edge_in_hse06_ev": 4.18, "above_valence_edge_in_r2scan_ev": 0.89}, {"charges": "0/−1", "above_valence_edge_in_hse06_ev": 3.31, "below_conduction_edge_in_hse06_ev": 1.89, "above_valence_edge_in_r2scan_ev": 2.72}, {"charges": "−1/−2", "above_valence_edge_in_hse06_ev": 4.71, "below_conduction_edge_in_hse06_ev": 0.49, "above_valence_edge_in_r2scan_ev": 3.64}], "vertical_levels": [{"from_charge": "+1", "to_charge": "0", "above_valence_edge_in_hse06_ev": 2.52, "below_conduction_edge_in_hse06_ev": 2.68}, {"from_charge": "0", "to_charge": "+1", "above_valence_edge_in_hse06_ev": -0.22, "below_conduction_edge_in_hse06_ev": 5.42, "notes_on_hse06": ["Here it lies within the valence band."]}, {"from_charge": "0", "to_charge": "−1", "above_valence_edge_in_hse06_ev": 4.68, "below_conduction_edge_in_hse06_ev": 0.52}, {"from_charge": "−1", "to_charge": "0", "above_valence_edge_in_hse06_ev": 1.96, "below_conduction_edge_in_hse06_ev": 3.25}, {"from_charge": "−2", "to_charge": "−1", "above_valence_edge_in_hse06_ev": 3.06, "below_conduction_edge_in_hse06_ev": 2.14}], "u_by_charge_in_hse06_ev": {"0": 2.29, "−1": 1.39}, "states_in_hse06": [{"charge": "+1", "unpaired_electrons": 4, "carriers": "on or beside the defect", "lowest_of_the_charges_tried_at_fermi_levels": "below 1.02 eV", "formation_energy_in_r2scan_ev": 3.36, "correction_included_in_hse06_ev": 0.18, "bonds_of_the_added_Fe": "O at 1.73, O at 1.74, O at 1.78, O at 1.78 Å", "atoms_with_most_spin": [{"atom": "Fe105", "spin": 3.28}, {"atom": "O49", "spin": 0.19, "from_the_added_atom_angstrom": 1.7, "bonds": "Fe at 1.74, La at 2.38, La at 2.48 Å"}, {"atom": "O104", "spin": 0.18, "from_the_added_atom_angstrom": 1.7, "bonds": "Fe at 1.73, Al at 1.78, La at 2.57 Å"}, {"atom": "O68", "spin": 0.16, "from_the_added_atom_angstrom": 1.8, "bonds": "Fe at 1.78, La at 2.48, La at 2.50, La at 2.59 Å"}], "unpaired_electrons_tried_in_either_method": [0, 2, 4], "starts": {"HSE06": 1, "r²SCAN": 10}, "largest_force_ev_per_angstrom": 0.035, "relaxed_positions_of_atoms_that_moved_over_0.15_angstrom": {"O46": [1.71, 4.49, 1.51], "O68": [1.64, 11.29, 7.77], "O76": [9.74, 0.34, 0.33], "O104": [1.85, 2.44, 6.69]}}, {"charge": "0", "unpaired_electrons": 5, "carriers": "on or beside the defect", "lowest_of_the_charges_tried_at_fermi_levels": "above 1.02 eV and below 3.31 eV", "formation_energy_in_r2scan_ev": 4.25, "bonds_of_the_added_Fe": "O at 1.80, O at 1.83, O at 1.90, O at 1.90 Å", "atoms_with_most_spin": [{"atom": "Fe105", "spin": 4.12}, {"atom": "O104", "spin": 0.23, "from_the_added_atom_angstrom": 1.8, "bonds": "Al at 1.74, Fe at 1.80, La at 2.55 Å"}, {"atom": "O49", "spin": 0.21, "from_the_added_atom_angstrom": 1.8, "bonds": "Fe at 1.83, La at 2.32, La at 2.37 Å"}, {"atom": "O68", "spin": 0.19, "from_the_added_atom_angstrom": 1.9, "bonds": "Fe at 1.90, La at 2.34, La at 2.42, La at 2.60 Å"}], "unpaired_electrons_tried_in_either_method": [1, 3, 5], "starts": {"HSE06": 1, "r²SCAN": 13}, "largest_force_ev_per_angstrom": 0.044}, {"charge": "−1", "unpaired_electrons": 4, "carriers": "on or beside the defect", "lowest_of_the_charges_tried_at_fermi_levels": "above 3.31 eV and below 4.71 eV", "formation_energy_in_r2scan_ev": 6.97, "correction_included_in_hse06_ev": 0.05, "bonds_of_the_added_Fe": "O at 1.88, O at 1.90, O at 1.98, O at 2.07 Å", "atoms_with_most_spin": [{"atom": "Fe105", "spin": 3.62}, {"atom": "O104", "spin": 0.11, "from_the_added_atom_angstrom": 1.9, "bonds": "Al at 1.73, Fe at 1.88, La at 2.39 Å"}], "unpaired_electrons_tried_in_either_method": [0, 2, 4], "starts": {"HSE06": 2, "r²SCAN": 14}, "largest_force_ev_per_angstrom": 0.015, "relaxed_positions_of_atoms_that_moved_over_0.15_angstrom": {"O49": [4.65, 1.66, 6.76], "O67": [3.26, 1.26, 9.63], "O68": [1.48, 11.08, 7.82], "O104": [1.79, 2.39, 6.68]}}, {"charge": "−2", "unpaired_electrons": 3, "carriers": "on or beside the defect", "lowest_of_the_charges_tried_at_fermi_levels": "above 4.71 eV", "formation_energy_in_r2scan_ev": 10.61, "correction_included_in_hse06_ev": 0.25, "bonds_of_the_added_Fe": "O at 1.81, O at 1.84, O at 2.22, La at 3.42 Å", "atoms_with_most_spin": [{"atom": "Fe105", "spin": 3.08}, {"atom": "La22", "spin": -0.12, "from_the_added_atom_angstrom": 3.4, "bonds": "O at 2.37, O at 2.39, O at 2.42, O at 2.47, O at 2.61, O at 2.79, Fe at 3.42 Å"}], "other_minima": [{"uncorrected_energy_over_this_in_hse06_ev": 0.3, "unpaired_electrons": 5, "carriers": "some trapped elsewhere in the film"}], "unpaired_electrons_tried_in_either_method": [1, 3, 5], "starts": {"HSE06": 3, "r²SCAN": 16}, "largest_force_ev_per_angstrom": 0.035, "relaxed_positions_of_atoms_that_moved_over_0.15_angstrom": {"La22": [2.91, 9.41, 7.44], "La23": [2.51, 3.29, 10.36], "La25": [5.86, 3.59, 7.21], "La26": [9.88, 8.76, 7.4], "La31": [6.36, -0.12, 6.46], "La36": [0.33, 0.56, 6.02], "O43": [8.03, 10.07, 7.71], "O46": [1.48, 4.79, 1.78], "O49": [4.9, 1.65, 6.58], "O59": [2.38, 4.41, 4.78], "O60": [10.26, 9.71, 5.29], "O65": [6.82, 6.6, 7.71], "O67": [3.24, 1.27, 9.47], "O68": [0.77, 10.32, 7.91], "O72": [5.11, 9.94, 8.31], "O77": [6.38, 2.98, 4.29], "O85": [10.33, 9.93, 9.6], "O104": [1.57, 2.38, 7.17], "Fe105": [3.22, 1.58, 7.27]}}]}